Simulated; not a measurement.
{"property": "XPS core-level shifts at a defect", "host": "α-Al₂O₃", "formula": "Al2O3", "space_group": "R-3c", "defect": "Cl on a site of O next to a vacancy of Al", "symbol": "Cl_O–v_Al(-2)", "charge": -2, "series": ["Core-level shifts of Cl in α-Al₂O₃", "Core-level shifts of the host's atoms around a guest on a site of O next to a vacancy of Al in α-Al₂O₃"], "method": "Every value is calculated by DFT, and not measured, in the plane-wave PAW program VASP 6.6.1. The cell has 190 sites, on a lattice from r²SCAN in our DFT code, with one mean-value k-point, a cutoff of 410 eV and the PAW files Al_GW, Cl_GW and O. The start is the lowest state of this charge in an earlier search of many sites, shapes and spins, in r²SCAN and HSE06. Its relaxation is in the meta-GGA r²SCAN, as a closed shell. That state's bonds, charges and core levels are used to choose at most three atoms, within 5.5 Å of the defect. On that structure, r²SCAN, the screened hybrid HSE06 and the GGA PBEsol give each one's binding energy as the difference of two total energies (ΔSCF), without and with a whole core hole. Its electron leaves the cell, the valence electrons relax, and the atoms and the other core electrons are held. The hole has no spin, and there is no spin–orbit coupling. Such an energy holds a constant of the PAW file, so only its shift is given, from a reference in the same supercell. Our own code aligns each cell with the perfect one by its far atoms' core levels, and takes out the potential of a charged defect's images, as Kumagai and Oba's point charges (Phys. Rev. B 89, 195205) in the crystal's calculated static permittivity. Bader charges are from critic2, with the smooth valence density summed in the whole density's basins, so they can differ from all-electron ones. The warm-ups start from neutral atoms' density, which in a charged cell draws a harmless warning from VASP's mixer (BRMIX).", "definitions": "A positive shift is to a higher binding energy. It's that between two peaks of one sample, with one Fermi level, in the limit of few defects. A defect that moves the Fermi level also moves all the peaks together, which isn't counted. A charged defect's own potential is counted, with no screening by free carriers or by a nearby defect of the other sign. The initial-state part is from the Kohn–Sham core level in the ground state, and the screening part is the rest, which is negative where the electrons screen the hole better than at the reference. The final state is the one that an SCF with a closed shell reached, and there are no satellites, widths or intensities. Few atoms lie beside a dilute defect, so a shift doesn't show that its peak could be seen. A small v is a vacancy.", "lab_check": "This method missed its lab check, whose mark was a mean miss of 25%. On 36 shifts of a host's atom with one or two known bonds changed, r²SCAN's mean miss was 0.63 eV, or 56% of the measured shifts' mean size (59% in HSE06 and 52% in PBEsol). Of the 34 that were measured at 0.3 eV or more, it gave 33 the right sign and 1 almost no shift, but it gave the smaller shift of Si–H in silicon the wrong sign. All are lines of O, C, Si, Ge or As, so no metal's line was checked, and none was measured at a lone defect in a bulk crystal. They are of the same bond at a surface, at an interface or in a film, where its strain, screening and charge differ. Our shift was too large in 13 of the 14 where our defect was charged (mostly O–H), and too small in 15 of the 22 where it was neutral. On 6 shifts between two forms of a guest, mostly in heavily doped or implanted samples, r²SCAN's mean miss was 2.55 eV (89%), with every sign right. Most of that miss is from two shifts in SiO₂ between forms of opposite charge, which it made about 2.5 times too large.", "known_error": "In our tests in r²SCAN, a cell about twice as large moved 35 shifts at 16 charged defects by a mean 0.02 eV (1.5% of their mean size) and at most 0.08, and 12 shifts at 6 neutral ones by a mean 0.04 eV (6%) and at most 0.15, at a deep defect in silicon. A cutoff of 600 eV with harder PAW files for the light elements moved 20 shifts by a mean 0.01 eV (0.7%). Like atoms' core levels in the perfect cells differ by up to 0.04 eV, and mostly by under 0.01, so a shift of under 0.1 eV means little. Searching 61 defects again, with three times the random moves, found a lower state at 7 of their 183 stable charges (4%).", "notes": ["In our tests on a few gas molecules, the frozen core of this PAW file for Al put two Al 2p shifts a mean 0.15 eV (12%) off all-electron ΔSCF's in PySCF."], "lines": [{"line": "Cl 2p", "atom": "Cl1", "which": "the defect's own Cl", "neighbours_in_r²SCAN": "3 Al at 2.17 to 2.31 Å and 7 O at 2.69 to 2.78 Å", "Bader_charge_in_r²SCAN_e": -0.84, "against": "the line of Cl_O(+1) in the same crystal", "shift_eV": {"r²SCAN": -2.52, "HSE06": -2.53, "PBEsol": -2.42}, "agreement_between_methods": "The three methods agree on the sign. They span 0.11 eV, or 4% of their mean size.", "parts_in_r²SCAN_eV": {"initial_state": -2.47, "screening": -0.05}, "alignment_and_images_included_in_r²SCAN_eV": -1.12, "reference_sites_in_r²SCAN": [{"neighbours": "4 Al at 2.13 to 2.26 Å and 8 O at 2.66 to 2.76 Å", "Bader_charge_e": -0.91}]}, {"line": "Al 2p", "atom": "Al8", "which": "the Al whose bonds the defect changes most, or one of several such, which is on or near a site of its own, 2.2 Å from the nearest part of the defect", "neighbours_in_r²SCAN": "5 O at 1.77 to 2.08 Å and 1 Cl at 2.25 Å", "Bader_charge_in_r²SCAN_e": 2.5, "against": "the line of Al in the perfect crystal", "shift_eV": {"r²SCAN": -0.76, "HSE06": -0.75, "PBEsol": -0.76}, "agreement_between_methods": "The three methods agree on the sign. They span 0.01 eV, or 1% of their mean size.", "parts_in_r²SCAN_eV": {"initial_state": -0.69, "screening": -0.07}, "alignment_and_images_included_in_r²SCAN_eV": -0.68, "reference_sites_in_r²SCAN": [{"neighbours": "6 O at 1.86 to 1.97 Å", "Bader_charge_e": 2.51}]}, {"line": "O 1s", "atom": "O3", "which": "the O whose bonds the defect changes most, or one of several such, which is on or near a site of its own, 2.1 Å from the nearest part of the defect", "neighbours_in_r²SCAN": "3 Al at 1.76 to 1.83 Å", "Bader_charge_in_r²SCAN_e": -1.63, "against": "the line of O in the perfect crystal", "shift_eV": {"r²SCAN": -2.16, "HSE06": -2.14, "PBEsol": -2.07}, "agreement_between_methods": "The three methods agree on the sign. They span 0.09 eV, or 4% of their mean size.", "parts_in_r²SCAN_eV": {"initial_state": -2.29, "screening": 0.13}, "alignment_and_images_included_in_r²SCAN_eV": -0.68, "reference_sites_in_r²SCAN": [{"neighbours": "4 Al at 1.86 to 1.97 Å", "Bader_charge_e": -1.67}]}], "structure_in_r²SCAN": {"shape": "One Cl lies 0.38 Å from a 4-fold site of O, with 3 Al at 2.17 to 2.31 Å and 7 O at 2.69 to 2.78 Å. A 6-fold site of Al is empty, 1.51 Å from the Cl.", "largest_force_eV_per_Å": 0.03, "nearest_and_most_shifted_atoms": {"columns": "atom, x, y and z (Å from the defect's middle), Bader charge (e), and initial-state shift (eV; Al 2p, Cl 2p and O 1s) from its own site in the perfect crystal, or for one of the defect's own atoms from its reference", "rows": ["Cl1 0.650 0.001 -0.382 -0.84 -2.47", "O2 -1.676 1.518 -0.511 -1.64 -2.29", "O3 -1.439 -1.688 -0.508 -1.63 -2.29", "O4 -2.175 -0.004 1.837 -1.64 -2.01", "O5 0.119 -1.370 1.870 -1.64 -2.00", "Al6 1.779 -1.544 -1.398 +2.49 -0.52", "O7 0.162 1.375 1.891 -1.64 -1.93", "Al8 1.684 1.446 0.997 +2.50 -0.69", "Al9 1.758 1.419 -1.823 +2.50 -0.32", "Al10 -0.641 0.004 2.848 +2.52 -1.44", "Al11 -2.865 1.283 0.851 +2.51 -1.23", "Al12 -0.653 -2.607 0.862 +2.51 -1.14", "O13 1.011 2.666 -0.452 -1.67 -0.62", "O14 0.286 -1.442 -2.680 -1.67 -0.65", "O15 0.095 1.501 -2.654 -1.68 -0.59", "O16 0.830 -2.819 -0.493 -1.67 -0.82"]}, "references": {"Cl_O(+1)": "One Cl lies on a 4-fold site of O, with 4 Al at 2.13 to 2.26 Å and 8 O at 2.66 to 2.76 Å."}, "primitive_cell_Å": ["-4.7596 0.0000 0.0000", "2.3798 -4.1219 0.0000", "-2.3798 1.3740 4.3321"], "supercell_matrix": [[-2, -3, -1], [0, 2, -1], [3, 0, -1]], "nearest_image_Å": 12.7}, "run_times": ["r²SCAN relaxation in VASP, with core levels and a triplet's single point, 2 runs (189 to 190 atoms): 659 to 736 s each on 16 vCPUs (AMD EPYC).", "r²SCAN relaxation of the perfect cell in VASP, with core levels and Bader charges (190 atoms): 284 s on 16 vCPUs (AMD EPYC).", "r²SCAN single point in VASP, and its Bader charges in critic2, 3 runs (189 to 190 atoms): 210 to 329 s each on 16 vCPUs (AMD EPYC, Intel Xeon).", "r²SCAN single points without a core hole and with each, in VASP, from a semilocal warm-up, 4 runs (189 to 190 atoms): 305 to 743 s each on 16 vCPUs (AMD EPYC).", "HSE06 single point without a core hole, in VASP, from a semilocal warm-up, 3 runs (189 to 190 atoms): 737 to 1,080 s each on 16 vCPUs (AMD EPYC, Intel Xeon).", "HSE06 single point with a core hole, in VASP, from a semilocal warm-up, 6 runs (189 to 190 atoms): 677 to 1,353 s each on 16 vCPUs (AMD EPYC, Intel Xeon).", "PBEsol single points without a core hole and with each, in VASP, from a semilocal warm-up, 4 runs (189 to 190 atoms): 177 to 312 s each on 16 vCPUs (AMD EPYC).", "PBEsol single point without a core hole, in VASP, from a semilocal warm-up (190 atoms): 63 s on 16 vCPUs (Intel Xeon)."]}